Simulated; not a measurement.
{"formula": "BaLaCuSe3", "space_group": "Cmcm", "property": "spin–orbit splittings at the band edges", "method": {"name": "r²SCAN with spin–orbit coupling", "program": "dft", "known_error": "In our tests on 11 semiconductors with no atom heavier than tellurium, r²SCAN's split-off energies were typically 5% under the measured ones (in Carrier and Wei, arXiv:cond-mat/0403409), while its gaps are usually too narrow, and its spin splittings have had only one test against measurement (Sakano et al., arXiv:1205.3005)."}, "notes": ["The bands, and so the gap, were made self-consistent with spin–orbit coupling, with no atom moved.", "The crystal has an inversion, which with time reversal keeps every level twofold, so no band's spins are split.", "Coordinates of k are in the reciprocal axes of the conventional cell.", "The remaining notes are on the crystal's structure and ground state.", "r²SCAN+rVV10 puts Cu's and Ag's filled d levels too high, so such a compound's gap is typically 0.6 to 1.1 eV too narrow, and can close."], "values": {"r²SCAN_gap_without_the_coupling_eV": 1.44, "r²SCAN_gap_with_the_coupling_eV": 1.39, "valence_top_at": "Γ", "conduction_bottom_at": "zone-boundary point k = (0, 1, 0)", "valence_split_off_energy_eV": 0.16, "valence_spin_splitting_meV": 0, "valence_spin_splitting_coefficient_α_eV_Å": 0, "conduction_spin_splitting_meV": 0, "conduction_spin_splitting_coefficient_α_eV_Å": 0}, "structure": {"cell": {"a": 4.277, "b": 13.887, "c": 11.127}, "sites": [["Ba", "4c", 0, 0.2545, 0.25], ["La", "4a", 0, 0, 0], ["Cu", "4c", 0, 0.5333, 0.25], ["Se", "4c", 0, 0.9312, 0.25], ["Se", "8f", 0, 0.3606, 0.5731]], "relaxed_in": "r²SCAN+rVV10", "starting_structure": "a calculated one from the Open Quantum Materials Database"}, "ground_state": {"method": "r²SCAN+rVV10", "program": "dft", "energy_above_hull_meV_per_atom": 0, "magnetic_order": "none"}, "notes_on_the_results": {"notes": ["Without the coupling, the valence edge at Γ has three levels within 79 meV. With it, the second pair of levels there lies 52 meV lower than the first, and the third 193 meV lower. That fits one threefold level which the crystal field has split, with a split-off energy of 157 meV, though the levels' orbitals weren't examined.", "Without the coupling, the conduction edge isn't a threefold level that lies clear of the other bands, so it gets no split-off energy."]}, "run_times": {"this_property": ["r²SCAN single point, 2 runs (12 atoms): 12 s (40 k-points) and 23 s (108 k-points) on 4 vCPUs (AMD EPYC).", "r²SCAN single point with band energies (12 atoms, 40 k-points, bands at 53 k-points): 11 s on 16 vCPUs (AMD EPYC).", "r²SCAN single point with band energies (12 atoms, 40 k-points, bands at 8 k-points): 17 s on 4 vCPUs (AMD EPYC).", "r²SCAN+SOC single point with band energies (12 atoms, 40 k-points, with a search for the band edges over many further k-points): 41 s on 16 vCPUs (AMD EPYC).", "Together these used 17 vCPU-minutes."]}}